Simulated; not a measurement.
{"formula": "Rb2NpO2Cl4", "space_group": "C2/m", "property": "orbital make-up of the electronic states", "method": {"name": "r²SCAN+U (U = 1 eV on Np), with Löwdin's projections of the states", "program": "dft", "known_error": "We haven't tested it with a U on an f shell, and without a U another choice of orbitals often changes a share by 10 to 60% of itself, and typically moves a centre by 0.1 eV, or by 0.3 for an early metal's d and 0.7 for a metal's p."}, "notes": ["The DFT code projects the states on free atoms' orbitals, made orthogonal by Löwdin's method, and our own script averages over energy, so counts and shares are approximate.", "A shell's centre is the mean energy of the middle 80% of its filled states, over all its element's atoms, and its marks are the means around their 10% and 90% points. Its count includes its share of the bonds, so a formally empty shell has one too.", "What a shell has below the lowest energy that is counted, as in the 2s bands of N, O and F, is left out, so its count can be short.", "Energies are from the valence-band top, and states are counted down to −12 eV, or −17 for Rb 4p. A shell may have gaps between its marks, so its centre is a mean and needn't be a level. Weight in a distant band can pull a mark far out, and the centre too.", "The U lowers the filled states of the shell that it acts on and raises the empty ones, so these figures depend on its size.", "In reality the 5f states of Np are much changed by spin–orbit coupling and by correlation, which are left out, so their figures are only a rough guide.", "The shares of the highest filled and the lowest empty state are means over any states that are degenerate with them. Those within 0.3 eV can differ, since a flatter band nearby can outweigh that state.", "The rest of the states lies in shells that aren't named, such as most elements' outer s, or in no orbital, as between the atoms. Most metals' empty p shells aren't projected on, so their neighbours' counts and shares take in part of that weight.", "The d shell of Np is wide enough to take in part of the neighbours' states, so its weight in the filled states can be too high.", "These states are calculated without spin–orbit coupling, which would split Rb 4p.", "The remaining notes are on the crystal's structure and ground state.", "The ground state's moments on neptunium are the spins alone, without the orbital moments that spin–orbit coupling brings. The real moments on neptunium, and their order, may be quite different, or they may vanish.", "With spin–orbit coupling a gap in r²SCAN+U is usually too narrow, so it needn't be nearer the real one than the gap without.", "r²SCAN+U can choose the wrong magnetic order, or give one to a crystal that really has none."], "caution": "The crystal's structure or ground state is in some doubt; see the notes after the results.", "structure": {"cell": {"a": 11.501, "b": 7.557, "c": 5.614, "beta": 99.39}, "sites": [["Rb", "4i", 0.3362, 0, 0.6865], ["Np", "2a", 0, 0, 0], ["O", "4i", 0.1188, 0, 0.2397], ["Cl", "8j", 0.1054, 0.2566, 0.7887]], "relaxed_in": "r²SCAN+U (U = 1 eV on Np)", "starting_structure": "a calculated one, made by putting other elements into a structure from the Materials Project or the Crystallography Open Database and relaxing it with the learned potential PET-OMat"}, "values": {"filled_shells": {"Rb 4p": {"electrons_per_atom": 6.0, "centre_eV": -8.53, "lower_mark_eV": -8.6, "upper_mark_eV": -8.5}, "Np 6d": {"electrons_per_atom": 1.8, "centre_eV": -2.76, "lower_mark_eV": -3.3, "upper_mark_eV": -1.6}, "Np 5f": {"electrons_per_atom": 3.8, "centre_eV": -1.34, "lower_mark_eV": -2.5, "upper_mark_eV": 0.0}, "O 2p": {"electrons_per_atom": 4.3, "centre_eV": -2.7, "lower_mark_eV": -3.9, "upper_mark_eV": -1.2}, "Cl 3p": {"electrons_per_atom": 5.5, "centre_eV": -1.03, "lower_mark_eV": -2.1, "upper_mark_eV": -0.3}}, "shares_within_0.3_eV_of_the_valence_band_top_percent": {"Cl 3p": 63, "Np 5f": 31, "O 2p": 4, "the rest": 1}, "shares_within_0.3_eV_of_the_conduction_band_bottom_percent": {"Np 5f": 86, "Cl 3p": 12, "the rest": 1}, "shares_of_the_highest_filled_state_percent": {"Cl 3p": 54, "Np 5f": 39, "O 2p": 4, "the rest": 3}, "shares_of_the_lowest_empty_state_percent": {"Np 5f": 89, "Cl 3p": 9, "the rest": 2}, "other_spins_edge_below_the_valence_band_top_eV": 0.0, "other_spins_edge_above_the_conduction_band_bottom_eV": 0.55, "top_and_bottom_have_opposite_spins": false}, "ground_state": {"method": "r²SCAN+U", "program": "dft", "energy_above_hull_meV_per_atom": 0, "magnetic_order": "ferromagnetic", "kind_of_order_is_decided_in_this_method": false}, "notes_on_the_results": {"notes": ["The highest energy at which Rb 4p holds most of the states is −8.43 eV, and the next band begins 5.05 eV above that.", "The remaining notes are on the crystal's structure and ground state.", "The magnetic order is undecided, since the lowest states are too close to rank with confidence.", "The gap depends on the order: in r²SCAN+U and on the same k-points, another state, with opposed spins and no net moment, has a gap that is 0.07 eV wider.", "The electrons with a U may settle in several states, and this is the lowest that a search found in this cell."]}, "run_times": {"this_property": ["r²SCAN+U single point with density of states (9 atoms, 80 k-points, 810-point k-mesh for the density of states, spin-polarised): 40 s on 16 vCPUs (Intel Xeon)."]}}